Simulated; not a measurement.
{"formula": "WNi2", "space_group": "Immm", "property": "relaxed structure and formation energy", "method": {"name": "r²SCAN", "program": "our DFT code", "known_error": "On alloys and other crystals with few anions or none in our tests, it missed measured formation enthalpies by 0.05 eV per atom and volumes by 1.5% on average. Its competing phases and elements may have used any of our builds. Put on one zero, their energies agreed within 0.13 meV per atom in nine of ten, but about one magnetic run in fifty ended in another state."}, "notes": ["A learned potential took the relaxation's first steps, and DFT finished it. No distortion of lower symmetry was looked for, except any that an order of spins or orbitals brings, so the crystal may be unstable against one.", "The values with spin–orbit coupling rest on a further run, with no atom moved. All the others leave it out. In our tests on six compounds, our DFT code and VASP differed by 0.01 eV per atom on average in the coupling's effect on the formation energy.", "The hull is built from a list of measured and predicted phases of these elements, in the same method. Most of those were relaxed by a learned potential and then loosely by DFT, which in a few left the potential's cell as it was.", "In our tests the cohesive energies of 22 transition metals missed by 0.4 eV per atom on average, and a compound carries its elements' errors in proportion.", "The states at the Fermi level are averaged over about 0.1 eV.", "The formation energy is relative to bcc W and ferromagnetic fcc Ni."], "values": {"formation_energy_eV_per_atom": -0.036, "energy_above_hull_meV_per_atom": 24, "cohesive_energy_eV_per_atom": 5.79, "band_gap_eV": 0.0, "states_at_fermi_level_per_eV_per_atom": 0.58, "unenhanced_sommerfeld_coefficient_mJ_per_K2_per_mol_of_atoms": 1.37, "density_g_per_cm3": 13.77, "volume_Å3_per_atom": 12.11, "magnetic_order": "none", "formation_energy_with_spin_orbit_eV_per_atom": -0.025, "band_gap_with_spin_orbit_eV": 0.0, "states_at_fermi_level_with_spin_orbit_per_eV_per_atom": 0.57, "dimensions_of_bonding": 3, "is_polar": false, "nearest_neighbours_Å": {"W–Ni": 2.53}, "neighbours": {"W": "10 Ni (2 at 2.53 and 8 at 2.58 Å) and 2 W at 2.63 Å [cuboctahedron]", "Ni": "5 W (1 at 2.53 and 4 at 2.58 Å) and 7 Ni (4 at 2.55, 1 at 2.59 and 2 at 2.63 Å) [cuboctahedron]"}, "lowest_mixture_of_other_formulas": [{"formula": "WNi3", "space_group": "Pmmn", "share_of_atoms": 0.889, "formation_energy_eV_per_atom": -0.068, "structure_is_by_analogy": true}, {"formula": "W", "share_of_atoms": 0.111}], "energy_above_that_mixture_meV_per_atom": 24}, "structure": {"cell": {"a": 2.634, "b": 3.605, "c": 7.652}, "sites": [["W", "2a", 0, 0, 0], ["Ni", "4i", 0, 0, 0.3308]], "relaxed_in": "r²SCAN", "before_relaxation": {"source": "a calculated one, made by putting other elements into a structure from the Materials Project or the Crystallography Open Database and relaxing it with the learned potential PET-OMat", "space_group": "Immm", "cell": {"a": 2.67, "b": 3.599, "c": 7.746}, "sites": [["W", "2a", 0, 0, 0], ["Ni", "4i", 0, 0, 0.3301]]}}, "notes_on_the_results": {"notes": ["Learned potentials relaxed some other structures of this formula and put them higher, and DFT didn't calculate them. The nearest is in space group P6_3/mmc, and is estimated to lie about 70 meV per atom higher.", "The relaxed crystal is itself among the listed phases, one built by analogy with a form of MoNi₂.", "No lower state came from starting with parallel spins."]}, "run_times": {"relaxation_and_ground_state": ["Our DFT code, r²SCAN single point (3 atoms, 240 k-points, spin-polarised): 3 s on 4 vCPUs (AMD EPYC).", "Our DFT code, r²SCAN relaxation (3 atoms, 1,125 k-points, 6 steps): 8 s on 4 vCPUs (Intel Xeon 6975P-C).", "Our DFT code, r²SCAN relaxation (3 atoms, 6,000 k-points, 5 steps): 12 s on 16 vCPUs (AMD EPYC).", "Our DFT code, r²SCAN single point, 3 runs (3 atoms, 960 k-points, light settings): from 3 s to 5 s (spin-polarised) on 4 vCPUs (Intel Xeon 6975P-C), summing to 13 s.", "Our DFT code, r²SCAN single point with band energies (3 atoms, 1,125 k-points, bands at 915 k-points): 9 s on 4 vCPUs (AMD EPYC).", "Our DFT code, r²SCAN single point with density of states (3 atoms, 3,888 k-points): 15 s on 4 vCPUs (Intel Xeon).", "Our DFT code, r²SCAN+SOC single point with density of states (3 atoms, 3,888 k-points): 22 s on 16 vCPUs (Intel Xeon).", "Together these used 12 vCPU-minutes."]}}